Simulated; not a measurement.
{"property": "adsorption energy", "adsorbate": "HNiPr2", "adsorbate_name": "diisopropylamine", "adsorbate_formula": "C6H15N", "surface": "bare Cu(111)", "series": ["Adsorption of the secondary amines on bare Cu(111), changing the alkyl groups"], "definition": "The energy of the slab with one adsorbate, less those of the relaxed clean slab and the free adsorbate, so that a negative one means binding. It has no zero-point, thermal or spin–orbit term.", "method": "Plane-wave PAW DFT, with a dipole correction and Gaussian smearing of 0.2 eV, extrapolated to none. r²SCAN+rVV10 relaxed the slabs at a cutoff of 570 eV with a shifted 2×2 mesh, and their energies are single points with a shifted 4×4 mesh. rev-vdW-DF2 and vdW-DF2 each relaxed the lowest structure and its references again, with no search of its own (so a looser form may be lower in it) and with the slab scaled to its own lattice, at 510 eV (570 for vdW-DF2). The free adsorbate is in a box, at Γ with 0.01 eV of smearing, relaxed from a conformer that the learned potential OrbMol chose. The DFT code's cutoffs are the middle of a smooth edge, and its single points have its search for lower electronic states. The slab's runs have no spin.", "slab": "The slab was cut from the bulk crystal, with 4 atomic layers. The lowest 2 are held at the bulk's places. Its cell has 64 Cu, and one adsorbate on one side, which is 1.14 per nm².", "search": "The learned potential PET-MAD with D3 and another learned potential proposed poses from 240 starts and 48 further moves. DFT took a few steps in 10 trials, and went on to relax 3. The search was for the whole molecule, and didn't look for its reactions, whose products may lie much lower. Starts were put in contact, so a barrier may lie between the gas and a structure here.", "known_errors": "Against 16 measured energies of NH₃ and small organic molecules on Cu, Ag, Au and Pt, r²SCAN+rVV10 failed our check. It missed them by 0.22 eV on average (31% of their mean), always binding too strongly, and changes between like cases by 0.22 eV (42%). The other methods' errors in the energies were 11% in rev-vdW-DF2, 34% in vdW-DF2 and 55% in RPBE (4 cases). Against the RPA on its own structures, on Cu, Ru, Mo and TiN, r²SCAN+rVV10 bound molecules more strongly by 0.42 eV on average (44%, in 38 cases), and atoms and radicals by 0.45 eV (12%, in 17). rev-vdW-DF2 did so by 21% and 13%. In 70 random cases, two searches that were at least as thorough as this one differed by over 0.05 eV in five (by up to 1.2 eV, or about 50%), and in a sixth only one of them found a minimum with the molecule whole. So a lower structure is missed in a few per cent or more. In 25 cases, 1.3 to 2 times the area moved the energy by 0.02 eV on average (1%), and 0.19 at most. On ten metallic faces two more held layers moved CO's and O's energies by 0.06 eV on average (2%), and by 0.13 at most.", "adsorption_energy_eV": {"r²SCAN+rVV10": -1.09, "rev-vdW-DF2": -0.86, "vdW-DF2": -0.61}, "agreement": "The 3 functionals agree on the sign. They span 0.48 eV, or 44% of r²SCAN+rVV10's value.", "log10_of_the_desorption_rate_per_s": {"about": "Only an estimate, which takes the binding energy for the barrier. Its prefactor of 1e16 per second is assumed, and could be off by two or three powers of ten. Each 0.1 eV of error in the energy is about another, and r²SCAN+rVV10 mostly binds too strongly, so the true rate is probably higher, and may lie outside the range. A reaction may come first.", "150 °C": {"r²SCAN+rVV10": 3, "range_over_the_functionals": [3, 9]}, "300 °C": {"r²SCAN+rVV10": 6, "range_over_the_functionals": [6, 11]}}, "in_r²SCAN+rVV10": {"geometry": {"about": "A bond here is a distance within 0.4 Å of the sum of two covalent radii, or 0.3 Å with H.", "binding": "Its N is bonded to 1 Cu of the surface.", "bonds_to_the_surface": {"adsorbate N (which had bonds to 2 C and 1 H) to surface Cu": {"ang": [2.19], "bond_index_ICOBI": [0.18]}}, "height_of_its_lowest_N_over_the_outermost_Cu_ang": 2.39, "its_most_changed_bonds_free_and_adsorbed_ang": {"C–N": [[1.462, 1.497], [1.464, 1.497]], "C–C": [[1.53, 1.514], [1.522, 1.519], [1.521, 1.523], [1.521, 1.519]], "C–H": [[1.096, 1.106], [1.104, 1.097], [1.092, 1.099], [1.092, 1.098]]}, "angles_free_and_adsorbed_deg": {"at its bonded N": [[108.5, 108.8, 117.6], [104.7, 106.0, 113.8]]}, "largest_move_in_the_slab_but_for_H_ang": {"Cu": 0.23}, "shortest_distance_to_its_periodic_images_ang": 4.31}, "parts_of_the_energy_eV": {"straining_the_slab": 0.13, "straining_the_adsorbate": 0.2, "between_its_periodic_images_without_the_slab": -0.01, "joining_the_two_in_those_shapes": -1.41}, "rVV10's_term_within_the_whole_eV": -0.6, "bader_charges_e": {"net_on_the_adsorbate's_atoms": 0.03, "at_its_closest_bonds_before_and_after": {"adsorbate N (which had bonds to 2 C and 1 H)": [-1.04, -1.02], "surface Cu": [-0.03, 0.16]}}, "dipole_of_the_free_adsorbate_debye": 0.85, "work_function_clean_and_covered_eV": [4.93, 3.5], "d_band_centre_of_the_clean_site_from_the_fermi_level_eV": {"Cu": -2.6}, "other_relaxed_structures": [{"binding": "Its H is near enough to the surface's Cu for a long or partial bond.", "closest_bonds": ["adsorbate H (which had bonds to 1 C) to surface Cu, 1.94 Å"], "energy_from_the_same_zero_eV": -0.9}], "structure": {"about": "In Å, from the slab's nearest atom, with z along the outward normal.", "cell_ang": [[10.07, 0.0, 0.0], [-5.035, 8.721, 0.0], [0.0, 0.0, 27.0]], "adsorbate": ["C 1.65 0.07 3.35", "C 0.49 -0.81 2.93", "C -0.58 -0.93 4.01", "N 0.92 -2.15 2.43", "C 1.74 -2.93 3.42", "C 1.29 -4.38 3.42", "C 3.23 -2.82 3.16", "H 1.28 1.08 3.54", "H 2.40 0.14 2.55", "H 2.14 -0.29 4.25", "H 0.00 -0.33 2.06", "H -0.95 0.07 4.27", "H -1.43 -1.51 3.64", "H -0.20 -1.39 4.92", "H 0.06 -2.68 2.31", "H 1.54 -2.51 4.41", "H 1.88 -4.96 4.14", "H 0.23 -4.48 3.68", "H 1.44 -4.83 2.43", "H 3.56 -1.79 3.03", "H 3.79 -3.27 3.98", "H 3.50 -3.36 2.24"], "nearest_atoms_of_the_slab": ["Cu 0.00 0.00 0.00", "Cu 1.29 -2.20 0.27", "Cu 3.81 -2.21 0.03", "Cu 2.54 0.00 0.02", "Cu 2.54 -4.40 0.02", "Cu -1.27 -2.21 0.00", "Cu 0.00 -4.40 0.02", "Cu 5.06 -4.39 0.03", "Cu 1.27 -6.57 0.03", "Cu -2.51 -0.03 0.03", "Cu 1.27 2.16 0.04", "Cu -1.25 2.16 0.04", "Cu 3.79 2.16 0.04", "Cu 5.05 -0.02 0.04", "Cu 6.31 -2.20 0.04", "Cu -2.51 -4.39 0.05"]}}, "as_the_other_functionals_relaxed_it": {"rev-vdW-DF2": {"lattice_longer_by_percent": 1.3, "bond_from_its_N_to_Cu_ang": 2.24}, "vdW-DF2": {"lattice_longer_by_percent": 5.4, "binding": "Its N is near enough to the surface's Cu for a long or partial bond.", "distance_from_its_N_to_Cu_ang": 2.49}}, "orbital_levels_from_the_vacuum_eV": {"about": "An empty level within 1.2 eV of the vacuum is left out.", "r²SCAN+rVV10": {"free_adsorbate": {"highest_filled": -5.2}}}, "runs_below": "They are those on the slab with its adsorbate, and any that ran out of memory. The references' had like inputs, and are left out with their warnings. The first steps were stopped after six on purpose, which the DFT code can call a failure.", "run_times": ["relaxations with a learned potential, and not DFT (86 atoms): 34 s on one shared H100.", "search for poses with the learned potential PET-MAD-S 1.6.0 and D3 (86 atoms): 1,666 s on 16 vCPUs (AMD EPYC).", "r²SCAN+rVV10 first steps from several poses in the DFT code, 3 runs (86 atoms): 489 to 1,287 s each on 8 vCPUs (AMD EPYC).", "r²SCAN+rVV10 relaxation, 3 runs (86 atoms): 119 to 1,260 s each on 8 vCPUs (AMD EPYC).", "r²SCAN+rVV10 single point, 2 runs (86 atoms): 416 to 700 s each on 16 vCPUs (AMD EPYC).", "rev-vdW-DF2 relaxation (86 atoms): 443 s on 8 vCPUs (AMD EPYC).", "rev-vdW-DF2 single point (86 atoms): 110 s on 16 vCPUs (AMD EPYC).", "vdW-DF2 relaxation (86 atoms): 325 s on 8 vCPUs (AMD EPYC).", "vdW-DF2 single point (86 atoms): 160 s on 16 vCPUs (AMD EPYC)."]}